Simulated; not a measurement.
{"formula": "Rb3AgCu2Cl8", "space_group": "C2/m", "property": "orbital make-up of the electronic states", "method": {"name": "r²SCAN+U+rVV10 (U = 3 eV on Cu), with Löwdin's projections of the states", "program": "our DFT code", "known_error": "In our tests on eleven compounds of Cr to Ni, VASP's U, which acts on other orbitals than our DFT code's, gave the d states 1 to 9 points more of the valence edge, in one made the lowest empty state another band's, and moved the d states' centre up by up to 0.4 eV and the anion's p down by up to 0.6 in the five where those were compared, while another choice of orbitals often changes a share by 10 to 60% of itself."}, "notes": ["Our DFT code projects the states on free atoms' orbitals, made orthogonal by Löwdin's method, and our own script averages over energy, so counts and shares are approximate.", "A shell's centre is the mean energy of the middle 80% of its filled states, over all its element's atoms, and its marks are the means around their 10% and 90% points. Its count includes its share of the bonds, so a formally empty shell has one too.", "Energies are from the valence-band top, and states are counted down to −12 eV, or −17 for Rb 4p and Cl 3p. A shell may have gaps between its marks, so its centre is a mean and needn't be a level. Weight in a distant band can pull a mark far out, and the centre too.", "The U lowers the filled states of the shell that it acts on and raises the empty ones, so these figures depend on its size.", "The shares of the highest filled and the lowest empty state are means over any states that are degenerate with them. Those within 0.3 eV can differ, since a flatter band nearby can outweigh that state.", "The rest of the states lies in shells that aren't named, such as most elements' outer s, or in no orbital, as between the atoms. Most metals' empty p shells aren't projected on, so their neighbours' counts and shares take in part of that weight.", "These states are calculated without spin–orbit coupling, which would split Rb 4p.", "The remaining notes are on the crystal's structure and ground state.", "In our tests on five chlorides and bromides, the gap in r²SCAN with a U was up to 1.5 eV too narrow.", "r²SCAN+U+rVV10 can choose the wrong magnetic order, or give one to a crystal that really has none.", "Where Cu is beyond divalent, the gap and the moments can be false: r²SCAN with a U gave both to LaCuO₃, whose films are paramagnetic metals (Wang et al., arXiv:2504.07369, 2025)."], "caution": "The crystal's structure or ground state is in some doubt; see the notes after the results.", "values": {"filled_shells": {"Rb 4p": {"electrons_per_atom": 6.0, "centre_eV": -9.67, "lower_mark_eV": -9.8, "upper_mark_eV": -9.6}, "Ag 4d": {"electrons_per_atom": 9.7, "centre_eV": -2.79, "lower_mark_eV": -4.4, "upper_mark_eV": -1.2}, "Cu 3d": {"electrons_per_atom": 9.4, "centre_eV": -3.42, "lower_mark_eV": -4.8, "upper_mark_eV": -1.3}, "Cl 3p": {"electrons_per_atom": 5.6, "centre_eV": -2.45, "lower_mark_eV": -4.6, "upper_mark_eV": -1.2}}, "shares_within_0.3_eV_of_the_valence_band_top_percent": {"Cl 3p": 54, "Ag 4d": 24, "Cu 3d": 17, "the rest": 5}, "shares_within_0.3_eV_of_the_conduction_band_bottom_percent": {"Cl 3p": 45, "Cu 3d": 44, "Ag 4d": 8, "the rest": 2}, "shares_of_the_highest_filled_state_percent": {"Cl 3p": 59, "Ag 4d": 26, "Cu 3d": 11, "the rest": 4}, "shares_of_the_lowest_empty_state_percent": {"Cl 3p": 45, "Cu 3d": 42, "Ag 4d": 10, "the rest": 3}}, "structure": {"cell": {"a": 12.15, "b": 7.015, "c": 9.048, "beta": 90.39}, "sites": [["Rb", "2a", 0, 0, 0], ["Rb", "4i", 0.3338, 0, 0.3817], ["Ag", "2c", 0, 0, 0.5], ["Cu", "4i", 0.3369, 0, 0.8084], ["Cl", "4i", 0.1634, 0, 0.6689], ["Cl", "4i", 0.292, 0, 0.0393], ["Cl", "8j", 0.0799, 0.2614, 0.3076]], "relaxed_in": "r²SCAN+U+rVV10 (U = 3 eV on Cu)", "starting_structure": "a calculated one from the Alexandria database"}, "ground_state": {"method": "r²SCAN+U+rVV10", "program": "our DFT code", "energy_above_hull_meV_per_atom": 54, "magnetic_order": "antiferromagnetic"}, "notes_on_the_results": {"notes": ["The highest energy at which Rb 4p holds most of the states is −9.55 eV, and the next band begins 4.05 eV above that.", "The remaining notes are on the crystal's structure and ground state.", "The crystal's relaxation began in space group P-3m1 with 14 atoms in the primitive cell, and didn't keep that symmetry.", "The electrons with a U may settle in several states, and this is the lowest that a search found in this cell."]}, "run_times": {"this_property": ["Our DFT code, r²SCAN+U+rVV10 single point with density of states (28 atoms, 5×5×5 k-mesh, 9×9×9 k-mesh for the density of states, spin-polarised): 26 min on 16 vCPUs (Intel Xeon)."]}}